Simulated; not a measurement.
{"material": "Im-3m Mo(111) on P6₃/mcm Ti₅Si₃(0001)", "family": "joints between two conductors", "design": {"substrate": "Ti5Si3", "film": "Mo", "fit": 1}, "method": "One abrupt interface between two stoichiometric slabs in vacuum, at 0 K, with the film strained to the substrate. Indices are on the axes of each space group's standard setting. Each crystal was relaxed beforehand in r²SCAN+rVV10 in VASP. The learned potential PET-MAD ranked its faces and endings, and with D3 chose the arrangement, and but for magnetic metals and some other magnets set the film's thinning and inner displacements and each slab's far face, which DFT holds as they are. r²SCAN+rVV10 in our DFT code (PAW, 480 eV, dipole correction) relaxed up to 6 Å on each side of the interface, and the same atoms of each slab alone, for up to three pairs of endings. The values are those of the pair with the highest work of separation less the cost of its two cuts, which is the potential's less what the bare slabs gain in DFT.", "check_against_measurements": {"summary": "The works were compared with published values for 30 pairs. The 6 pairs of solid elements, whose values rest on estimated surface energies, were 0.27 J/m² off (root mean square), but the 24 of a metal on a carbide, nitride or boride, mostly measured as liquid drops and then raised by 28% (the median by which the solid metals' calculated surface energies exceed their liquids' measured surface tensions), were 1.3 J/m² too high on average, and their differences hardly beat predicting none (1.15 against 1.26 J/m²). The work functions of 41 faces, nearly all of elements, were 0.31 eV off, and 0.11 eV too low on average. Works between other compounds, and the distance, are unchecked. About a fifth of the library was added after this comparison: most of its magnets, ordered alloys and semimetals, every crystal of over 24 atoms, and those with Pr, Nd or a noble gas.", "properties": {"work of separation": {"bar": "missed, with an error in a change of 1.18 J/m², against a bar of 0.45 and 1.44 for predicting no change", "least_change_taken_as_resolved": "1.45 J/m²"}, "contact potential": {"bar": "missed, with an error in a change of 0.41 eV, against a bar of 0.30 and 0.82 for predicting no change", "least_change_taken_as_resolved": "0.45 eV"}}}, "warnings": ["Nothing tests how far the two crystals would react in time, or whether this interface could be grown. Other faces, endings or oxygen contents can give very different values."], "substrate": {"formula": "Ti5Si3", "space_group": "P6_3/mcm", "lattice_lengths_A": [7.44, 7.44, 5.104], "face": "(0001)", "cells_in_the_ending": 1, "outer_planes_before_relaxing": "Ti₂, Ti₃Si₃ at 1.3 Å, Ti₂ at 2.6 Å", "on_the_relaxed_bare_face": "each element's outermost atom lies at a depth of 0.0 Å for Ti and 1.1 Å for Si", "bare_work_function_eV": 2.91}, "film": {"formula": "Mo", "space_group": "Im-3m", "lattice_lengths_A": [3.149, 3.149, 3.149], "face": "(111)", "cells_in_the_ending": 1, "outer_planes_before_relaxing": "Mo, Mo at 0.9 Å, Mo at 1.8 Å, Mo at 2.7 Å", "note": "The lattice lengths are the unstrained crystal's, and the bare levels the strained film's.", "bare_work_function_eV": 4.01}, "fit": "3 cells of Mo(111) on 1 of Ti₅Si₃(0001), with [11-2] along [11-20], in 47.9 Å² and 79 atoms; the film is strained by −3.5% and −3.5% in the plane and +3.3% along its normal", "values": {"work_of_separation_J_per_m2": 5.22, "shortest_distance_across_A": 2.52, "contact_potential_eV": 1.1}, "standard_errors": {"work_of_separation_J_per_m2": 0.1, "contact_potential_eV": 0.75, "shortest_distance_across_A": 0.01}, "definitions": {"work_of_separation_J_per_m2": "The energy to part the interface into two relaxed slabs, with the film still strained.", "shortest_distance_across_A": "The shortest distance between an atom of the substrate and one of the film.", "contact_potential_eV": "The film's work function less the substrate's, on the bare faces that join.", "standard_errors": "Rough allowances for tied endings, a field in a slab, charge in r²SCAN's bands or a semimetal's gap on the k-mesh. They aren't statistical, and leave out the method's own error."}, "search": ["the learned potential PET-MAD, with D3's dispersion, relaxed 48 placings of 3 pairs of endings, and has a work of separation of 5.71 J/m² for this one", "Ti₅Si₃ ends, before relaxing and in one cell of its face, in Ti₂, Ti₃Si₃ at 1.3 Å, Ti₂ at 2.6 Å"], "other_endings": ["in the same DFT with Ti₅Si₃ ending in Ti₃Si₃, Ti₂ at 1.3 Å, Ti₃Si₃ at 2.6 Å, which ranks 0.18 J/m² behind: contact potential −0.41 eV and work of separation 5.03 J/m², with a bare work function of 4.41 eV for Ti₅Si₃ and Mo–Si nearest across (its joined cell's furthest atom, of Mo, moved 0.25 Å)", "in the same DFT with Ti₅Si₃ ending in Ti, Ti₃Si₃ at 1.3 Å, Ti₂ at 2.6 Å (the cut goes through a plane of Ti₂, and leaves it partly filled, with Ti), which ranks 1.08 J/m² behind: contact potential +0.76 eV and work of separation 4.18 J/m², with a bare work function of 3.25 eV for Ti₅Si₃ and Mo–Si nearest across (its joined cell's furthest atom, of Si, moved 0.23 Å)", "another pair of endings ties with the first, in this ranking or in the potential's alone, so its values could have come first"], "bonding": "shortest distance across 2.52 Å (Mo–Si, the film's atom first); contacts within 1.17 times their covalent radii and 0.7 Å of both atoms' shortest: Mo–Si 6.3 per nm² at 2.52 Å, Mo–Ti 48.0 per nm² at 2.71–3.15 Å", "structure": {"cell_A": [[7.44, 0.0, 0.0], [-3.72, 6.443, 0.0], [0.0, 0.0, 38.4]], "symbols": "Ti Ti Ti Si Si Si Ti Ti Ti Ti Ti Si Si Si Ti Ti Ti Ti Ti Si Si Si Ti Ti Ti Ti Ti Si Si Si Ti Ti Ti Ti Ti Si Si Si Ti Ti Mo Mo Mo Mo Mo Mo Mo Mo Mo Mo Mo Mo Mo Mo Mo Mo Mo Mo Mo Mo Mo Mo Mo Mo Mo Mo Mo Mo Mo Mo Mo Mo Mo Mo Mo Mo Mo Mo Mo", "substrate_atoms": 40, "positions_from_the_learned_potential_A": [[-2.81, 4.87, 7.6], [5.63, 0.0, 7.6], [0.91, 1.57, 7.59], [-1.45, 2.51, 7.5], [2.9, 0.0, 7.5], [2.27, 3.94, 7.5], [-0.0, 4.3, 8.56], [3.72, 2.15, 8.56], [6.52, 1.6, 10.02], [-1.87, 6.44, 10.02], [2.8, 4.84, 10.02], [-2.25, 3.9, 9.98], [4.51, 0.0, 9.98], [1.47, 2.54, 9.98], [3.72, 2.15, 11.25], [-0.0, 4.29, 11.25], [4.65, 4.83, 12.53], [1.86, 6.44, 12.53], [0.93, 1.61, 12.53], [-1.46, 2.53, 12.53], [-0.8, 6.44, 12.53], [2.26, 3.92, 12.53], [0.0, 4.3, 13.8], [3.72, 2.15, 13.8], [-0.92, 1.6, 15.08], [-1.88, 6.44, 15.07], [2.8, 4.85, 15.08], [5.18, 3.91, 15.08], [0.8, 6.44, 15.08], [1.46, 2.53, 15.08], [3.72, 2.15, 16.33], [-0.0, 4.29, 16.33], [-2.77, 4.81, 17.76], [5.55, 0.0, 17.76], [0.94, 1.63, 17.77], [5.97, 2.54, 17.5], [2.93, 0.0, 17.5], [2.25, 3.9, 17.5], [0.0, 4.3, 18.99], [3.72, 2.15, 18.99], [2.48, 0.01, 30.9], [0.0, 0.01, 30.15], [-2.48, 4.3, 29.33], [2.48, 0.01, 28.33], [0.0, 0.01, 27.39], [-2.48, 4.3, 26.48], [2.48, 0.01, 25.5], [0.0, 0.01, 24.57], [-2.48, 4.3, 23.63], [2.49, 0.01, 22.7], [0.0, 0.01, 21.81], [-2.48, 4.31, 20.8], [2.37, 0.0, 19.93], [-1.24, 2.16, 30.9], [3.72, 2.16, 30.15], [4.96, 0.01, 29.33], [-1.24, 2.16, 28.33], [3.72, 2.16, 27.39], [4.96, 0.01, 26.48], [-1.24, 2.16, 25.5], [3.72, 2.16, 24.56], [4.96, 0.01, 23.64], [-1.24, 2.16, 22.7], [3.72, 2.15, 21.74], [4.98, 0.01, 20.8], [-1.18, 2.06, 19.93], [2.48, 4.3, 30.9], [0.0, 4.31, 30.15], [1.24, 2.16, 29.33], [2.48, 4.3, 28.33], [0.0, 4.3, 27.39], [1.24, 2.16, 26.48], [2.48, 4.3, 25.5], [0.0, 4.3, 24.56], [1.24, 2.16, 23.63], [2.48, 4.3, 22.7], [0.0, 4.3, 21.74], [1.23, 2.14, 20.8], [2.54, 4.4, 19.93]], "relaxed_positions_A": [[-2.81, 4.87, 7.6], [5.63, 0.0, 7.6], [0.91, 1.57, 7.59], [-1.45, 2.51, 7.5], [2.9, 0.0, 7.5], [2.27, 3.94, 7.5], [-0.0, 4.3, 8.56], [3.72, 2.15, 8.56], [6.52, 1.6, 10.02], [-1.87, 6.44, 10.02], [2.8, 4.84, 10.02], [-2.25, 3.9, 9.98], [4.51, 0.0, 9.98], [1.47, 2.54, 9.98], [3.72, 2.15, 11.25], [-0.0, 4.29, 11.25], [4.65, 4.83, 12.53], [1.86, 6.44, 12.53], [0.93, 1.61, 12.53], [-1.46, 2.53, 12.53], [-0.8, 6.44, 12.53], [2.26, 3.92, 12.53], [0.0, 4.3, 13.8], [3.72, 2.15, 13.8], [-0.92, 1.6, 15.07], [-1.88, 6.44, 15.07], [2.8, 4.85, 15.07], [5.18, 3.91, 15.09], [0.8, 6.44, 15.09], [1.46, 2.53, 15.09], [3.72, 2.15, 16.33], [0.0, 4.3, 16.33], [-2.76, 4.79, 17.75], [5.53, 0.0, 17.75], [0.95, 1.65, 17.74], [5.98, 2.54, 17.51], [2.93, 0.0, 17.51], [2.26, 3.91, 17.51], [0.0, 4.3, 18.97], [3.72, 2.15, 18.97], [2.48, 0.0, 30.95], [0.0, 0.0, 30.2], [-2.48, 4.3, 29.38], [2.48, -0.0, 28.38], [0.0, 0.0, 27.44], [-2.48, 4.3, 26.53], [2.48, 0.0, 25.55], [0.0, 0.0, 24.62], [-2.48, 4.3, 23.68], [2.48, 0.0, 22.75], [-0.0, 0.0, 21.82], [-2.48, 4.29, 20.84], [2.39, 0.0, 19.97], [-1.24, 2.15, 30.95], [3.72, 2.15, 30.2], [4.96, 0.0, 29.38], [-1.24, 2.15, 28.38], [3.72, 2.15, 27.44], [4.96, -0.0, 26.53], [-1.24, 2.15, 25.55], [3.72, 2.15, 24.61], [4.96, -0.0, 23.68], [-1.24, 2.15, 22.75], [3.72, 2.15, 21.81], [4.96, -0.0, 20.84], [-1.19, 2.07, 19.97], [2.48, 4.3, 30.95], [0.0, 4.3, 30.2], [1.24, 2.15, 29.38], [2.48, 4.3, 28.38], [0.0, 4.3, 27.44], [1.24, 2.15, 26.53], [2.48, 4.3, 25.55], [0.0, 4.3, 24.61], [1.24, 2.15, 23.68], [2.48, 4.3, 22.75], [-0.0, 4.3, 21.81], [1.24, 2.15, 20.84], [2.52, 4.37, 19.97]], "largest_force_eV_per_A": 0.017}, "run_times": ["structure search with the learned potential PET-MAD and D3 (79 atoms): 174 s on 16 vCPUs (AMD EPYC).", "r²SCAN+rVV10 relaxation of a slab in our DFT code, 7 runs (39 to 79 atoms): 88 to 411 s each on 16 vCPUs (AMD EPYC, Intel Xeon).", "r²SCAN+rVV10 single point of a slab in our DFT code, 7 runs (39 to 79 atoms): 39 to 503 s each on 16 vCPUs (AMD EPYC, Intel Xeon)."]}